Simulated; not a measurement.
{"formula": "Tl2CS3", "space_group": "C2/c", "property": "Seebeck coefficient against doping and temperature", "of": {"carriers": "electrons"}, "method": {"name": "Boltzmann equation at a constant relaxation time, on HSE06's bands with spin–orbit coupling, as our own script fitted them to its levels and r²SCAN's", "program": "The DFT code and BoltzTraP2 26.3.1", "known_error": "In our only tests with gaps over 1 eV in r²SCAN, on three oxides and TiCoSb, whose gaps reach 2.2 eV, it fell short of all 14 measured coefficients, typically by a third."}, "notes": ["BoltzTraP2 interpolated the bands from 507 k-points that symmetry leaves distinct, and misses further points near the edges by about 3 meV.", "Each mass is that of one parabolic band with as many electrons and the same conductivity or Seebeck coefficient.", "The values without an axis are for grains of all orientations side by side. In so low a symmetry the axes are the conductivity's principal ones, which are found anew at each doping and temperature.", "While one sign of carrier conducts, the coefficient depends on how the relaxation time changes with energy, and not on its length. The second set of values has scattering in proportion to the density of states, which in doped crystals missed measurements by more, nearly always falling short, and sometimes had the wrong sign.", "The highest power factor is sought among the dopings of 10¹⁷ to 10²¹ per cm³ that give the coefficient the carriers' own sign, and leave the Fermi level within 0.5 eV of the gap.", "Doping only moves the Fermi level in the static crystal's bands, which is crude at 10²¹ per cm³. Phonon drag and polarons are left out, and whether the crystal can be so doped or so heated isn't calculated.", "The remaining notes are on the crystal's structure and ground state.", "The gap in r²SCAN+rVV10 is typically 20 to 30% too narrow, by our tests."], "caution": "Some of these results are doubtful; see the notes after them.", "values": {"net_doping_per_cm3": [1e+18, 1e+19, 1e+20, 1e+21], "seebeck_coefficient_microvolt_per_K": {"300 K": [-556, -360, -175, -56], "600 K": [-654, -456, -263, -98], "900 K": [-706, -508, -312, -128]}, "seebeck_coefficient_with_scattering_by_density_of_states_microvolt_per_K": {"300 K": [-496, -300, -120, -2], "600 K": [-586, -388, -195, -36], "900 K": [-641, -443, -247, -72]}, "seebeck_coefficient_by_axis_microvolt_per_K": {"best conducting": {"300 K": [-558, -362, -178, -62], "600 K": [-662, -464, -271, -110], "900 K": [-718, -520, -324, -143]}, "second": {"300 K": [-554, -357, -172, -45], "600 K": [-644, -447, -253, -81], "900 K": [-691, -493, -296, -109]}, "third": {"300 K": [-558, -361, -177, -59], "600 K": [-657, -459, -266, -100], "900 K": [-706, -508, -312, -125]}}, "conductivity_over_relaxation_time_1e18_per_ohm_m_s": {"300 K": [0.043, 0.42, 4.0, 28], "600 K": [0.034, 0.34, 3.2, 24], "900 K": [0.026, 0.26, 2.5, 20]}, "conductivity_over_relaxation_time_by_axis_1e18_per_ohm_m_s": {"best conducting": {"300 K": [0.049, 0.49, 4.7, 36], "600 K": [0.041, 0.4, 3.9, 31], "900 K": [0.033, 0.33, 3.2, 27]}, "second": {"300 K": [0.049, 0.49, 4.6, 30], "600 K": [0.037, 0.37, 3.5, 24], "900 K": [0.027, 0.27, 2.6, 19]}, "third": {"300 K": [0.029, 0.29, 2.8, 20], "600 K": [0.024, 0.23, 2.3, 17], "900 K": [0.018, 0.18, 1.8, 14]}}, "fermi_level_above_the_conduction_band_bottom_eV": {"300 K": [-0.1, -0.04, 0.03, 0.17], "600 K": [-0.27, -0.15, -0.02, 0.15], "900 K": [-0.47, -0.29, -0.1, 0.11]}, "conductivity_mass_in_electron_masses": {"300 K": [0.66, 0.66, 0.7, 0.99], "600 K": [0.83, 0.84, 0.87, 1.2], "900 K": [1.1, 1.1, 1.1, 1.4]}, "seebeck_mass_in_electron_masses": {"300 K": [1.6, 1.6, 1.7, 1.9], "600 K": [1.7, 1.7, 1.8, 1.8], "900 K": [1.7, 1.7, 1.7, 1.6]}, "highest_power_factor_over_relaxation_time_1e10_W_per_m_K2_s": {"300 K": 13, "600 K": 29, "900 K": 37}, "doping_at_that_power_factor_per_cm3": {"300 K": 2e+20, "600 K": 4e+20, "900 K": 5e+20}, "seebeck_coefficient_at_that_power_factor_microvolt_per_K": {"300 K": -137, "600 K": -161, "900 K": -181}, "gap_of_these_bands_eV": 2.06}, "structure": {"cell": {"a": 11.363, "b": 6.228, "c": 9.117, "beta": 118.25}, "sites": [["Tl", "8f", 0.1614, 0.3239, 0.1299], ["C", "4e", 0, 0.9544, 0.25], ["S", "4e", 0, 0.6782, 0.25], ["S", "8f", 0.1127, 0.0936, 0.4212]], "relaxed_in": "r²SCAN+rVV10", "starting_structure": "a calculated one from the Materials Project"}, "ground_state": {"method": "r²SCAN+rVV10", "program": "dft", "energy_above_hull_meV_per_atom": 90, "magnetic_order": "none"}, "notes_on_the_results": {"notes": ["The bands are r²SCAN's, corrected by a fit to HSE06's own levels at 58 k-points. Near the edges the fit misses a point that is left out of it by about 13 meV, on average.", "The bands have a gap of 2.06 eV, against a gap of 1.64 eV in r²SCAN with spin–orbit coupling.", "Within 0.3 eV of their bottom, the conduction bands have minima at a point near k = (0.51, 0.26, −0.52) (4 valleys). Here k is in the reciprocal axes of the conventional cell. Near the valence band's top the fit misses one of HSE06's own levels by 34 meV. Valleys with a barrier of under 15 meV between them count as one.", "The remaining notes are on the crystal's structure and ground state.", "The crystal's relaxation moved far from the starting structure."]}, "run_times": {"this_property": ["r²SCAN single point, 2 runs (12 atoms): 8 s (32 k-points) and 16 s (144 k-points) on 4 vCPUs (AMD EPYC).", "r²SCAN single point with band energies (12 atoms, 32 k-points, bands at 88 k-points): 7 s on 16 vCPUs (AMD EPYC).", "r²SCAN single point with band energies, 2 runs (12 atoms, 32 k-points): 12 s (bands at 30 k-points) and 14 s (bands at 54 k-points) on 4 vCPUs (AMD EPYC).", "r²SCAN+SOC single point with band energies, 7 runs (12 atoms, 32 k-points): from 5 s (bands at 6 k-points) to 98 s (bands at 135 k-points) on 16 vCPUs, summing to 3.8 min.", "Gaussian-process model of a hybrid's correction to the bands, 4 runs: 2 to 3 s each on 4 vCPUs (AMD EPYC), summing to 9 s.", "HSE06+SOC single point with band energies, 3 runs (12 atoms, 15 k-points, light settings): from 74 s (bands at 16 k-points) to 2.7 min (bands at 20 k-points) on 16 vCPUs, summing to 5.2 min.", "BoltzTraP2, band interpolation and Boltzmann transport (12 atoms, 10 bands, 507 irreducible k-points): 6 s on 4 vCPUs (AMD EPYC).", "BoltzTraP2, band interpolation and search for valleys (12 atoms, 10 bands, 507 irreducible k-points): 4 s on 4 vCPUs (AMD EPYC).", "Together these used 2.5 vCPU-hours."]}}